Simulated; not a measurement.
{"formula": "Y12Si5S28", "space_group": "P1", "property": "band gap", "method": {"name": "HSE06, without phonons or spin–orbit coupling, but for the values that name the coupling", "program": "dft", "known_error": "In our tests on 150 semiconductors to which it gave 1 to 4 eV, HSE06 missed the measured gap by 0.3 eV on average, and was up to about 1 eV too narrow in ionic ones."}, "notes": ["Whether the gap is direct is left open, since the calculated cell is nearly 2 copies of a smaller one, whose bands it folds together."], "structure": {"cell": {"a": 9.775, "b": 11.329, "c": 11.342, "alpha": 61.04, "beta": 64.49, "gamma": 64.45}, "sites": [["Y", "1a", 0, 0, 0], ["Y", "1a", 0.0014, 0.5176, 0.4631], ["Y", "1a", 0.0893, 0.2352, 0.1769], ["Y", "1a", 0.1002, 0.6959, 0.7004], ["Y", "1a", 0.213, 0.5754, 0.0617], ["Y", "1a", 0.2358, 0.0849, 0.5371], ["Y", "1a", 0.5041, 0.9524, 0.95], ["Y", "1a", 0.5174, 0.4734, 0.4186], ["Y", "1a", 0.6457, 0.3409, 0.7893], ["Y", "1a", 0.6485, 0.8095, 0.3023], ["Y", "1a", 0.7284, 0.0433, 0.4975], ["Y", "1a", 0.7391, 0.5311, 0.0153], ["Si", "1a", 0.2044, 0.3474, 0.738], ["Si", "1a", 0.2019, 0.857, 0.2494], ["Si", "1a", 0.5365, 0.2731, 0.1543], ["Si", "1a", 0.5348, 0.7752, 0.6592], ["Si", "1a", 0.8706, 0.9897, 0.7744], ["S", "1a", 0.0057, 0.9857, 0.5528], ["S", "1a", 0.0341, 0.5033, 0.9946], ["S", "1a", 0.1047, 0.8358, 0.8418], ["S", "1a", 0.1243, 0.3298, 0.3345], ["S", "1a", 0.2004, 0.6727, 0.4296], ["S", "1a", 0.2042, 0.1674, 0.9237], ["S", "1a", 0.2822, 0.8141, 0.0621], ["S", "1a", 0.2926, 0.3109, 0.5481], ["S", "1a", 0.3382, 0.9785, 0.2205], ["S", "1a", 0.3565, 0.4587, 0.7026], ["S", "1a", 0.3899, 0.8031, 0.5455], ["S", "1a", 0.3973, 0.3048, 0.0343], ["S", "1a", 0.4486, 0.4606, 0.1963], ["S", "1a", 0.4476, 0.9648, 0.6981], ["S", "1a", 0.5296, 0.5975, 0.8468], ["S", "1a", 0.5425, 0.0845, 0.3325], ["S", "1a", 0.6064, 0.6831, 0.1798], ["S", "1a", 0.6449, 0.146, 0.7083], ["S", "1a", 0.7105, 0.5078, 0.5121], ["S", "1a", 0.7209, -0.002, 1.0024], ["S", "1a", 0.7634, 0.7781, 0.5156], ["S", "1a", 0.7659, 0.2756, 0.0097], ["S", "1a", 0.7716, 0.3006, 0.306], ["S", "1a", 0.7803, 0.805, 0.8102], ["S", "1a", 0.9603, 0.1693, 0.7311], ["S", "1a", 0.9638, 0.716, 0.214], ["S", "1a", 0.9738, 0.49, 0.7338], ["S", "1a", 0.9758, 0.0072, 0.2493]], "relaxed_in": "r²SCAN", "starting_structure": "a calculated one from the Materials Project"}, "values": {"band_gap_eV": 2.68, "gap_type": null, "least_direct_gap_eV": null, "band_gap_with_spin_orbit_eV": 2.68}, "measured": ["Measured on Y6Si2.5S14 (alloy, hexagonal, P63): band gap 2.4 eV."], "ground_state": {"method": "r²SCAN", "program": "dft", "energy_above_hull_meV_per_atom": 14, "band_gap_eV": 2.11, "magnetic_order": "none"}, "notes_on_the_results": {"notes": ["Spin–orbit coupling doesn't change the gap in r²SCAN on this structure, and so is taken not to change HSE06's."]}, "run_times": {"this_property": ["HSE06 single point with band energies (45 atoms, 8 k-points, bands at 4 k-points): 87 s on 32 vCPUs (Intel Xeon).", "r²SCAN+SOC single point with band energies (45 atoms, 12 k-points, with a search for the band edges over many further k-points): 9.0 min on 16 vCPUs (AMD EPYC).", "Together these used 3.2 vCPU-hours.", "Of these, the runs added for a study of the band edges with spin–orbit coupling (methods run: r²SCAN+SOC) used 2.4 vCPU-hours.", "A calculation may also rest on runs that weren't added for it."]}}